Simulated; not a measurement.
{"formula": "Sc3Ni2Ru", "space_group": "P4/mmm", "property": "relaxed structure and formation energy", "method": {"name": "r²SCAN", "program": "dft", "known_error": "On alloys and other crystals with few anions or none in our tests, it missed measured formation enthalpies by 0.05 eV per atom and volumes by 1.5% on average. Its competing phases and elements may have used any of our builds. Put on one zero, their energies agreed within 0.13 meV per atom in nine of ten, but about one magnetic run in fifty ended in another state."}, "notes": ["A learned potential took the relaxation's first steps, and DFT finished it. No distortion of lower symmetry was looked for, except any that an order of spins or orbitals brings, so the crystal may be unstable against one.", "The hull is built from a list of measured and predicted phases of these elements, in the same method. Most of those were relaxed by a learned potential and then loosely by DFT, which in a few left the potential's cell as it was.", "In our tests the cohesive energies of 22 transition metals missed by 0.4 eV per atom on average, and a compound carries its elements' errors in proportion.", "The states at the Fermi level are averaged over about 0.1 eV.", "A label such as Sc1 counts that element's sites, in the structure's order.", "The formation energy is relative to hcp Sc (ferromagnetic in r²SCAN, unlike the real metal; the moments lower that metal by about 40 meV per Sc atom), ferromagnetic fcc Ni and hcp Ru.", "Our list of phases has no other structure of this formula, so none was compared."], "values": {"formation_energy_eV_per_atom": -0.54, "energy_above_hull_meV_per_atom": 5, "cohesive_energy_eV_per_atom": 5.15, "band_gap_eV": 0.0, "states_at_fermi_level_per_eV_per_atom": 0.59, "unenhanced_sommerfeld_coefficient_mJ_per_K2_per_mol_of_atoms": 1.38, "density_g_per_cm3": 6.18, "volume_Å3_per_atom": 15.83, "magnetic_order": "none", "list_of_orders": [{"order": "parallel spins (0.2 μB on Ni)", "energy_meV_per_magnetic_atom": -2.2}, {"order": "parallel spins (0.1 μB on Ni)", "energy_meV_per_magnetic_atom": -1.4}, {"order": "no moments", "energy_meV_per_magnetic_atom": 0}], "dimensions_of_bonding": 3, "is_polar": false, "nearest_neighbours_Å": {"Sc–Ni": 2.71, "Sc–Ru": 2.74}, "neighbours": {"Sc1": "8 Ni at 2.71 Å and 6 Sc (2 at 3.10 and 4 at 3.20 Å)", "Sc2": "4 Ru at 2.74 Å, 4 Ni at 2.77 Å and 6 Sc (1 at 3.09, 1 at 3.10 and 4 at 3.20 Å)", "Ni": "8 Sc (4 at 2.71 and 4 at 2.77 Å), 5 Ni (1 at 3.00 and 4 at 3.20 Å) and 1 Ru at 3.15 Å", "Ru": "8 Sc at 2.74 Å, 2 Ni at 3.15 Å and 4 Ru at 3.20 Å"}, "lowest_mixture_of_other_formulas": [{"formula": "Sc2NiRu", "space_group": "P4/mmm", "share_of_atoms": 0.667, "formation_energy_eV_per_atom": -0.584, "structure_is_from": "OQMD"}, {"formula": "ScNi", "space_group": "Pm-3m", "share_of_atoms": 0.333, "formation_energy_eV_per_atom": -0.466, "structure_is_from": "the Materials Project"}], "energy_above_that_mixture_meV_per_atom": 5}, "structure": {"cell": {"a": 3.197, "c": 9.29}, "sites": [["Sc", "1a", 0, 0, 0], ["Sc", "2g", 0, 0, 0.3336], ["Ni", "2h", 0.5, 0.5, 0.1612], ["Ru", "1d", 0.5, 0.5, 0.5]], "relaxed_in": "r²SCAN", "before_relaxation": {"source": "a calculated one from the Open Quantum Materials Database", "space_group": "P4/mmm", "cell": {"a": 3.206, "c": 9.384}, "sites": [["Sc", "1a", 0, 0, 0], ["Sc", "2g", 0, 0, 0.3341], ["Ni", "2h", 0.5, 0.5, 0.162], ["Ru", "1d", 0.5, 0.5, 0.5]]}}, "notes_on_the_results": {"notes": ["The relaxed crystal is itself among the listed phases, one from OQMD.", "This is the lowest state found from 15 collinear starts. The list's distances and energies, per Ni, are from rougher runs with fewer k-points, on the structure relaxed from parallel spins. With the two compared states relaxed and with the full k-points, the lowest of them loses its moments."]}, "run_times": {"relaxation_and_ground_state": ["The learned potential PET-OMat, first guess at the structure, which DFT may not use (6 atoms): 7 s on 4 vCPUs (Intel Xeon).", "r²SCAN single point, 21 runs: from 6 s (6 atoms, 324 k-points, light settings) to 60 s (12 atoms, 200 k-points, spin-polarised, light settings) on 4 vCPUs (AMD EPYC), summing to 8.1 min.", "r²SCAN single point (24 atoms, 96 k-points, spin-polarised, light settings): 37 s on 16 vCPUs (AMD EPYC).", "r²SCAN relaxation, 4 runs (6 atoms, 384 k-points, spin-polarised): from 5 s (2 steps) to 16 s (6 steps) on 16 vCPUs (AMD EPYC), summing to 42 s.", "r²SCAN single point with band energies (6 atoms, 432 k-points, bands at 234 k-points): 17 s on 4 vCPUs (AMD EPYC).", "Together these used 55 vCPU-minutes."]}}